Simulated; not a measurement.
{"formula": "Ba2(HF2)(PF6)F2", "space_group": "P-1", "property": "Bader charges", "method": {"name": "r²SCAN, with Bader's analysis of the density", "program": "our DFT code", "known_error": "In our tests on over 100 crystals, our DFT code's and VASP's mean charges of an element differed by 0.01 e in the median, and by about 0.3 e at most, in perchlorates, where our DFT code's match a calculation with all the electrons."}, "notes": ["A Bader charge is not an oxidation state: in a salt it's usually smaller, and in an alloy it also counts how the atoms share the space.", "Our own script averages the atoms' charges, and gives any maximum of the density on a bond between two like atoms of a non-metal or metalloid to those atoms.", "The remaining notes are on the crystal's structure and ground state.", "The gap of a halide in r²SCAN is typically 25 to 35% too narrow, by our tests."], "values": {"mean_charges_e": {"Ba": 1.75, "P": 4.0, "H": 0.74, "F": -0.82}, "mean_basin_volumes_Å3": {"Ba": 24.6, "P": 2.1, "H": 0.9, "F": 14.9}}, "structure": {"cell": {"a": 4.728, "b": 4.947, "c": 9.007, "alpha": 86.96, "beta": 77.38, "gamma": 81.25}, "sites": [["Ba", "2i", 0.3225, 0.5435, 0.3049], ["P", "1a", 0, 0, 0], ["H", "1f", 0.5, 0, 0.5], ["F", "2i", 0.0991, 0.085, 0.1494], ["F", "2i", 0.1648, 0.2344, 0.9011], ["F", "2i", 0.2059, 0.525, 0.5962], ["F", "2i", 0.2975, 0.7809, 0.9598], ["F", "2i", 0.4079, 0.0234, 0.3926]], "relaxed_in": "r²SCAN", "starting_structure": "a calculated one from the Open Quantum Materials Database"}, "ground_state": {"method": "r²SCAN", "program": "our DFT code", "energy_above_hull_meV_per_atom": 20, "magnetic_order": "none"}, "run_times": {"this_property": ["Our DFT code, r²SCAN single point with Bader charges (14 atoms, 192 k-points): 21 s on 16 vCPUs (Intel Xeon)."]}}